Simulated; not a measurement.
{"formula": "Ti2GaC", "space_group": "P6_3/mmc", "property": "surface energy and work function", "of": {"face": "(1 0 -1 1)", "terminations": ["C, with Ga at 0.22 Å beneath it as cut", "Ga, with Ti at 0.44 Å beneath it as cut"]}, "method": {"name": "r²SCAN on a slab", "program": "dft", "known_error": "In our r²SCAN tests, work functions were 0.2 eV too low on average and up to 0.7 (37 faces of 16 crystals), and five elements' mean surface energies within 21% of measurement; compounds' are untested."}, "notes": ["The surface stress is rough: in our test on one face of a metal, it went from 0.8 to 1.9 N/m with the mesh and the thickness.", "The cut breaks 26.3 Ti–Ti (2.89 to 3.07 Å), 12.0 Ti–C (2.11 Å), 9.6 Ga–Ga (3.07 Å) and 9.6 Ti–Ga (2.82 Å) bonds per nm², for the two new faces together.", "The slab's two sides differ, so its energy and stress are their means, and any pair of numbers is in the order of the terminations.", "The slab is bare and stoichiometric. A learned potential (PET-OMat) chose its cut and starting positions, from which r²SCAN relaxed it, with its middle held. A reconstruction may have been missed, and no other thickness was tried."], "structure": {"cell": {"a": 3.068, "c": 13.356}, "sites": [["Ti", "4f", "1/3", "2/3", 0.5855], ["Ga", "2c", "1/3", "2/3", 0.25], ["C", "2a", 0, 0, 0]], "relaxed_in": "r²SCAN", "starting_structure": "a calculated one from the Materials Project", "slab": {"atoms": 32, "thickness_A": 10.4, "surface_cell": {"a": 3.07, "b": 13.7, "gamma": 83.6}}}, "values": {"mean_surface_energy_J_per_m2": 2.38, "work_function_eV": [4.49, 3.99], "mean_tensile_surface_stress_averaged_over_directions_N_per_m": 0.8, "outer_atoms_move_out_from_slab_middle_A": [{"C": -0.26}, {"Ga": -0.31}]}, "ground_state": {"method": "r²SCAN", "program": "dft", "energy_above_hull_meV_per_atom": 0, "magnetic_order": "none"}, "notes_on_the_results": {"notes": ["Another cut of this face gives 2.28 J/m²."]}, "run_times": {"this_property": ["The learned potential PET-OMat, first guess at the structure, which DFT may not use (8 atoms): 9 s on 4 vCPUs (Intel Xeon).", "The learned potential PET-OMat, screening and relaxations of candidate slabs, 3 runs (at most 112 atoms): from 52 s (1 face) to 3.2 min (13 faces) on 16 vCPUs (Intel Xeon), summing to 5.5 min.", "r²SCAN relaxation in a fixed cell (8 atoms, 144 k-points, cell with vacuum, 4 steps): 38 s on 4 vCPUs (Intel Xeon).", "r²SCAN relaxation in a fixed cell, 3 runs (cell with vacuum, 4 steps): from 66 s (32 atoms, 36 k-points) to 4.5 min (64 atoms, 18 k-points) on 16 vCPUs (AMD EPYC), summing to 8.2 min.", "r²SCAN single point, 4 runs (8 atoms): from 50 s (1,620 k-points) to 4.4 min (1,800 k-points) on 4 vCPUs (Intel Xeon), summing to 9.6 min.", "r²SCAN single point, 4 runs: from 40 s (32 atoms, 90 k-points, cell with vacuum) to 3.6 min (64 atoms, 36 k-points, cell with vacuum) on 16 vCPUs, summing to 6.4 min.", "Together these used 6.1 vCPU-hours.", "These runs were for 4 cuts of its faces together."]}}